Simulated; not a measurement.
{"film": "amorphous Ga₂O₃", "defect": "one H in an oxygen vacancy", "method": "Plane-wave PAW DFT in VASP 6.6.1, with the potentials In_d, Ga_d_GW, Zn, O and H, at 450 eV, in a periodic amorphous cell of about 72 metal atoms, made self-consistent at the one k-point (¼, ¼, ¼). Each run begins with a rough one in PBEsol, which in a charged cell gives a BRMIX warning, as it starts from neutral atoms. Every run is a single point at a structure that r²SCAN relaxed in our DFT code, in a cell that a learned potential had quenched. A defect's structure is a minimum from a search about one site. It needn't be the lowest there, nor its charge the stable one. The cell has one defect for about 100 O, and a uniform background cancels any charge. Its O are matched to the perfect film's by the least movement, which also names any vacant site, and a distance from the defect is from the nearest of that site and its H. r²SCAN and LAK are meta-GGAs, and HSE06 is a screened hybrid. A quadrupole coupling, as NMR sees it, is C_Q = eQV_zz/h, where V_zz is the largest principal value in size of the electric field gradient at the nucleus, with the atoms at rest and no spin. η is that tensor's asymmetry, from 0 to 1, and near 1 the sign of C_Q means little. Q is 2.85783 for ²H, −25.58 for ¹⁷O, 772 for ¹¹⁵In, 107 for ⁷¹Ga and 122 for ⁶⁷Zn, in mb (Pyykkö, Mol. Phys. 116, 1328, 2018), the last good to 8%. The cores are frozen, so their polarisation is left out. The atoms described are any H, any hydroxyl's O, the nearest metal to any H on metal and, where electrons are trapped, the nearby metal or pair of metals whose spheres gain most s electrons in r²SCAN. Beside an H, those must also match the metals that hold the electrons in our DFT code. If that leaves no O or no metal, the most changed one is added, which is that within 4 Å whose 1s level the defect moves most, up or down. In, Ga and Zn count as bonded to O within 2.65, 2.35 and 2.5 Å, and to H within 2.45, 2.2 and 2.25, and H to O within 1.3. Sites with no such form, which can be most of them, give no value. Two sites that lead to one form count once, and a quantity is over those that have it in all its methods.", "film's_making": "The film is modelled by 8 cubic, periodic and stoichiometric cells of 180 atoms, with no surface and no hydrogen of their own. A learned potential cooled each from a melt, at 10 K/ps from 1,900 to 700 K, at no pressure. r²SCAN relaxed the cells to zero pressure, though a cube keeps a shear stress of about 1 GPa, and aged them: it put a vacancy (neutral, and +2) or a proton at each O, or a hydride beside each metal atom, relaxed, undid that and relaxed again, and kept any form that was over 0.04 eV lower with no O–O or metal–metal bond. A wider search can still find lower ones. A sputtered or ALD film isn't made so, and its structure may differ.", "known_errors": "Against PySCF's r²SCAN with all electrons in 11 small molecules, the gradients at In, Ga and Zn were on average 10 to 12% too small with the usual potentials, and 2 to 4% with semicore ones, which free the next s and p shells. With either they were about 4% too small at O, and 3% too large at H. In four cells of amorphous InGaZnO₄, semicore potentials raised In's by 10%, Ga's by 9% and Zn's by 4%. No value here is corrected for that. In five defects' cells with the usual potentials, a cutoff of 600 eV or four k-points moved an element's in r²SCAN by under 1% on average. No larger cell was tried, and no second code has repeated a film.", "lab_check": "Against seven measured couplings of Zn, Ga and O in crystalline oxides and hydroxides, r²SCAN's median miss was 20%, which misses our bar of 15%, LAK's 20% and HSE06's 18%. r²SCAN's were 20 to 26% too small at three Ga, 43% at the one Zn, and up to 17% too large at three O. With semicore potentials, which we tried afterwards, its median miss was 18%. We found none at In or H, or in a film.", "summary_of": "Quadrupole couplings", "density_g/cm³": 5.26, "cells": 8, "the size of ²H's C_Q at an H on metal at charge +1, in MHz": {"values": 24, "how_many_of_those_are_of_a_form_that": {"leaves a lasting rearrangement of the film": 2}, "mean": {"r²SCAN": 0.074, "LAK": 0.077, "HSE06": 0.076}, "standard_deviation": {"r²SCAN": 0.011, "LAK": 0.011, "HSE06": 0.01}, "least": {"r²SCAN": 0.05, "LAK": 0.053, "HSE06": 0.051}, "most": {"r²SCAN": 0.094, "LAK": 0.098, "HSE06": 0.096}, "mean_by_the_atom's_neighbours,_or_for_a_hydroxyl's_H_by_its_O's": {"Ga (8 values)": {"r²SCAN": 0.078, "LAK": 0.082, "HSE06": 0.079}, "Ga2 (15 values)": {"r²SCAN": 0.072, "LAK": 0.075, "HSE06": 0.075}}}, "the size of ²H's C_Q at an H on metal at charge −1 (with two electrons trapped on metals), in MHz": {"values": 27, "how_many_of_those_are_of_a_form_that": {"is of a sort that in HSE06 is almost never as stable as charge +1, except in Ga-rich films with no In": 27, "leaves a lasting rearrangement of the film": 4, "lies over another that a wider search found at its site": 7, "relaxes to another structure in HSE06": 1}, "mean": {"r²SCAN": 0.076, "LAK": 0.079, "HSE06": 0.077}, "standard_deviation": {"r²SCAN": 0.012, "LAK": 0.012, "HSE06": 0.012}, "least": {"r²SCAN": 0.055, "LAK": 0.057, "HSE06": 0.056}, "most": {"r²SCAN": 0.101, "LAK": 0.105, "HSE06": 0.103}, "mean_by_the_atom's_neighbours,_or_for_a_hydroxyl's_H_by_its_O's": {"Ga (11 values)": {"r²SCAN": 0.079, "LAK": 0.083, "HSE06": 0.08}, "Ga2 (16 values)": {"r²SCAN": 0.074, "LAK": 0.077, "HSE06": 0.076}}}, "the size of ¹⁷O's C_Q at the most changed O within 4 Å at charge +1, in MHz": {"values": 24, "how_many_of_those_are_of_a_form_that": {"leaves a lasting rearrangement of the film": 2}, "mean": {"r²SCAN": 5.66, "LAK": 5.34, "HSE06": 5.83}, "standard_deviation": {"r²SCAN": 1.06, "LAK": 1.0, "HSE06": 1.08}, "least": {"r²SCAN": 2.5, "LAK": 2.31, "HSE06": 2.66}, "most": {"r²SCAN": 7.37, "LAK": 7.01, "HSE06": 7.54}}, "the size of ¹⁷O's C_Q at the most changed O within 4 Å at charge −1 (with two electrons trapped on metals), in MHz": {"values": 27, "how_many_of_those_are_of_a_form_that": {"is of a sort that in HSE06 is almost never as stable as charge +1, except in Ga-rich films with no In": 27, "leaves a lasting rearrangement of the film": 4, "lies over another that a wider search found at its site": 7, "relaxes to another structure in HSE06": 1}, "mean": {"r²SCAN": 5.1, "LAK": 4.8, "HSE06": 5.25}, "standard_deviation": {"r²SCAN": 0.98, "LAK": 0.93, "HSE06": 1.01}, "least": {"r²SCAN": 2.84, "LAK": 2.76, "HSE06": 2.86}, "most": {"r²SCAN": 7.38, "LAK": 7.04, "HSE06": 7.52}, "mean_by_the_atom's_neighbours,_or_for_a_hydroxyl's_H_by_its_O's": {"Ga2 (4 values)": {"r²SCAN": 5.09, "LAK": 4.77, "HSE06": 5.27}, "Ga3 (22 values)": {"r²SCAN": 5.2, "LAK": 4.9, "HSE06": 5.35}}}, "the size of ⁷¹Ga's C_Q at a metal with a share of the trapped electrons at charge −1 (with two electrons trapped on metals), in MHz": {"values": 52, "how_many_of_those_are_of_a_form_that": {"is of a sort that in HSE06 is almost never as stable as charge +1, except in Ga-rich films with no In": 52, "leaves a lasting rearrangement of the film": 8, "lies over another that a wider search found at its site": 12, "relaxes to another structure in HSE06": 2}, "mean": {"LAK": 26.7, "HSE06": 26.5}, "standard_deviation": {"r²SCAN": 6.3, "LAK": 6.4, "HSE06": 6.5}, "least": {"r²SCAN": 11.5, "LAK": 11.8, "HSE06": 11.8}, "most": {"r²SCAN": 40.6, "LAK": 41.2, "HSE06": 41.5}, "mean_by_the_atom's_neighbours,_or_for_a_hydroxyl's_H_by_its_O's": {"3 O (37 values)": {"r²SCAN": 25.8, "LAK": 27.0, "HSE06": 26.8}, "3 O and 1 H (4 values)": {"r²SCAN": 27.8, "LAK": 29.4, "HSE06": 29.1}, "4 O (8 values)": {"r²SCAN": 23.2, "HSE06": 24.3}}}, "the size of ⁷¹Ga's C_Q at the nearest metal to an H on metal at charge +1, in MHz": {"values": 24, "how_many_of_those_are_of_a_form_that": {"leaves a lasting rearrangement of the film": 2}, "mean": {"r²SCAN": 20.3, "LAK": 20.4, "HSE06": 20.9}, "standard_deviation": {"r²SCAN": 8.0, "LAK": 8.0, "HSE06": 8.1}, "least": {"r²SCAN": 6.6, "LAK": 6.7, "HSE06": 7.1}, "most": {"r²SCAN": 41.3, "LAK": 41.4, "HSE06": 41.9}, "mean_by_the_atom's_neighbours,_or_for_a_hydroxyl's_H_by_its_O's": {"3 O and 1 H (14 values)": {"r²SCAN": 21.8, "LAK": 21.7, "HSE06": 22.4}, "4 O and 1 H (10 values)": {"r²SCAN": 18.3, "LAK": 18.4, "HSE06": 18.8}}}, "the size of ⁷¹Ga's C_Q at the nearest metal to an H on metal at charge −1 (with two electrons trapped on metals), in MHz": {"values": 24, "how_many_of_those_are_of_a_form_that": {"is of a sort that in HSE06 is almost never as stable as charge +1, except in Ga-rich films with no In": 24, "leaves a lasting rearrangement of the film": 3, "lies over another that a wider search found at its site": 6, "relaxes to another structure in HSE06": 1}, "mean": {"r²SCAN": 25.1, "LAK": 25.2, "HSE06": 25.7}, "standard_deviation": {"r²SCAN": 9.0, "LAK": 9.1, "HSE06": 9.3}, "least": {"r²SCAN": 11.3, "LAK": 11.4, "HSE06": 11.8}, "most": {"r²SCAN": 47.2, "LAK": 47.4, "HSE06": 48.8}, "mean_by_the_atom's_neighbours,_or_for_a_hydroxyl's_H_by_its_O's": {"3 O and 1 H (7 values)": {"r²SCAN": 23.7, "LAK": 23.6, "HSE06": 24.2}, "4 O and 1 H (16 values)": {"r²SCAN": 25.4, "HSE06": 26.1}}}}